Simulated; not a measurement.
{"formula": "LaPtSn", "space_group": "P-62m", "property": "orbital make-up of the electronic states", "method": {"name": "r²SCAN, with Löwdin's projections of the states", "program": "our DFT code", "known_error": "In our tests on 61 crystals, our DFT code and VASP agreed within 0.05 eV on a centre and 1 point on a share nine times in ten, but another choice of orbitals often changes a share by 10 to 60% of itself, and typically moves a centre by 0.1 eV, or by 0.3 for an early metal's d and 0.7 for a metal's p."}, "notes": ["Our DFT code projects the states on free atoms' orbitals, made orthogonal by Löwdin's method, and our own script averages over energy, so counts and shares are approximate.", "A shell's centre is the mean energy of the middle 80% of its filled states, over all its element's atoms, and its marks are the means around their 10% and 90% points. Its count includes its share of the bonds, so a formally empty shell has one too.", "Energies are from the Fermi level, and states are counted down to −12 eV, or −17 for La 5d, Sn 5s and Sn 5p. A shell may have gaps between its marks, so its centre is a mean and needn't be a level. Weight in a distant band can pull a mark far out, and the centre too.", "Densities of states are of both spins, and are converged to about 5%, except beside narrow peaks and in dips. Those at the Fermi level are averaged over about 0.1 eV, so beside a steep edge they take in its tail.", "The rest of the states lies in shells that aren't named, such as most elements' outer s, or in no orbital, as between the atoms. Most metals' empty p shells aren't projected on, so their neighbours' counts and shares take in part of that weight.", "The d shell of La is wide enough to take in part of the neighbours' states, so its weight in the filled states and at the Fermi level can be too high.", "The f shell of La is empty in the free atom, so its count is mixed in from other states, and its weight in the filled states and at the Fermi level depends much on the projection.", "These states are calculated without spin–orbit coupling, which would split Pt 5d and Sn 5p."], "structure": {"cell": {"a": 7.69, "c": 4.202}, "sites": [["La", "3f", 0.4146, 0, 0], ["Pt", "1a", 0, 0, 0], ["Pt", "2d", "1/3", "2/3", 0.5], ["Sn", "3g", 0.7523, 0, 0.5]], "relaxed_in": "r²SCAN", "starting_structure": "a calculated one from the Materials Project"}, "values": {"filled_shells": {"La 5d": {"electrons_per_atom": 2.2, "centre_eV": -2.98, "lower_mark_eV": -6.5, "upper_mark_eV": -0.7}, "La 4f": {"electrons_per_atom": 0.2, "centre_eV": -2.37, "lower_mark_eV": -4.4, "upper_mark_eV": -0.6}, "Pt 5d": {"electrons_per_atom": 8.9, "centre_eV": -3.75, "lower_mark_eV": -4.7, "upper_mark_eV": -2.6}, "Sn 5s": {"electrons_per_atom": 1.4, "centre_eV": -7.89, "lower_mark_eV": -9.8, "upper_mark_eV": -3.1}, "Sn 5p": {"electrons_per_atom": 2.7, "centre_eV": -3.12, "lower_mark_eV": -5.8, "upper_mark_eV": -0.9}}, "states_at_the_fermi_level_per_eV_per_atom": 0.27, "mean_states_per_eV_per_atom_in_ranges_from_the_fermi_level": {"−1.5 to 0 eV": 0.43, "−0.3 to 0 eV": 0.21, "0 to 0.3 eV": 0.41, "0 to 1.5 eV": 0.66}, "shares_at_the_fermi_level_percent": {"La 5d": 40, "Sn 5p": 18, "Pt 5d": 15, "Sn 5s": 5, "La 4f": 4, "the rest": 18}, "states_at_the_fermi_level_per_eV_per_atom_of_its_element": {"La 5d": 0.32, "La 4f": 0.034, "Pt 5d": 0.12, "Sn 5s": 0.04, "Sn 5p": 0.14}}, "ground_state": {"method": "r²SCAN", "program": "our DFT code", "energy_above_hull_meV_per_atom": 0, "magnetic_order": "none"}, "notes_on_the_results": {"notes": ["Within 1.5 eV of the Fermi level the density of states, per eV and atom and averaged over about 0.1 eV, is highest (0.89) at +1.30 eV. Within 1.5 eV of the Fermi level it is lowest (0.20) at −0.25 eV."]}, "run_times": {"this_property": ["Our DFT code, r²SCAN single point with density of states (9 atoms, 324 k-points, 1,600-point k-mesh for the density of states): 17 s on 16 vCPUs (AMD EPYC)."]}}